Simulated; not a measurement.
{"title": "Selective deposition: binding and first reactions of WOCl₄ [tetrachlorooxotungsten] on amorphous Al₂O₃ with 7.2 OH per nm²", "notation": "A star marks what is bound to the surface.", "series": [{"series": "Selective deposition: WOCl₄ [tetrachlorooxotungsten] on each surface", "what_changes": "the surface"}, {"series": "Selective deposition: each precursor on amorphous Al₂O₃ with 7.2 OH per nm²", "what_changes": "the precursor"}], "method": {"slab": "The slab was cut from a glass that the learned potential PET-MAD-S 1.6 quenched from the melt, and that r²SCAN+rVV10 relaxed to zero stress. Its lower part is held, and carries three split water molecules. That potential placed the water, and annealed the slab, and r²SCAN+rVV10 then chose among several forms. For this record DFT relaxed all but the 52 held atoms of the slab's 111 (Al₃₆H₁₄O₆₁), in a periodic cell of 10.36 by 10.70 Å at 90° (1.11 nm²) that is 30 Å high.", "dft": "Plane-wave PAW DFT, with a cutoff of 540 eV (around which the plane waves fade out), the Γ point alone, Gaussian smearing of 0.01 eV and a dipole correction. Each gas is one molecule in a box, at the same cutoff. Structures were converged on r²SCAN+rVV10's own forces, to 0.03 eV/Å unless a doubt says otherwise, by our optimiser, in which a learned potential only chooses the next point. Each energy is then a single point with a search for lower electronic states, magnetic ones included. The values in HSE06-D3(BJ), optB88-vdW, rev-vdW-DF2 and ωB97M-V are such single points on r²SCAN+rVV10's structures, and not those methods' own minima or saddles.", "search_for_poses": "Poses of the whole molecule were proposed by the learned potential PET-MAD-S 1.6.0 and another learned potential, from 208 starts and by brief heating. DFT relaxed 6 of the lowest. The bound state is the lowest that stayed whole, of those and of the reactions' own starts, and a lower one may exist.", "search_for_reactions": "The sorts of reaction were chosen by rule, from the molecule's groups and the face's sites. Each was searched with the potential PET-MAD (PET-MAD-S 1.6, learned from r²SCAN without spin), with D3(BJ) added, from many docked starts at a few sites of each kind and from the lowest poses, by climbing from half-made bonds and by driving them. A second search with a learned potential proposed further paths. DFT followed the likeliest paths of the likeliest sorts, going by their tops and by how firmly their products are held. A product is its own path's, and a lower one may lie at another site. A saddle has a negative curvature in DFT, and was followed down on both sides. No barrier was searched for between the gas, the bound state and a path's own start, unless its outcome or doubts say so. A lower path, or another reaction altogether, may exist.", "warnings": "The optimiser's points go through the program's interface for dynamics, which can warn of a trajectory's energy whenever the search jumps to an unrelated structure. A real change of electronic state at a given structure shows against its single point, and is then listed as a doubt.", "states": "All of these are r²SCAN+rVV10's, unless a key names another method. An atom's number is its place in the cell, and a bonded neighbour is any atom within about 1.3 times the sum of the covalent radii, which at a saddle can be a mere contact. Energies count from the surface before the step, with any arriving gas far away. An imaginary wavenumber is from DFT's curvature along a direction that the optimiser's model gave, so its size is a lower limit. A slab's gap and edges are those of the whole thin slab at its k-points, surface states and underside included, so they aren't the material's own. Where a molecule has no bound empty level, its LUMO is a state of its box. The dipole is the whole cell's, and is positive where its positive end is on top. Lists of vibrations hold the other atoms still, and so can give a smaller imaginary one. Positions are those of the molecule and the atoms that hold it, with the vacuum along +z."}, "known_errors": ["This method's transition states missed our check against measurements: r²SCAN+rVV10 put 18 of 19, mostly of small molecules on silicon and metals, lower against the gas than experiments do, and was off by 0.38 eV on average (76% of their mean size, or 3.7 decades in a rate at 250 °C), and rev-vdW-DF2 by 0.30 eV (59%). A second check judged r²SCAN+rVV10's mean errors by pass marks that we fixed beforehand. Its measurements are mostly of small molecules, and its desorptions mostly of weakly bound ones, near 200 K. The 55 free-energy barriers to desorption from metals were 22% off, mostly too high, which passes, but is no better than guessing one value for all (rev-vdW-DF2 was 30% off, mostly too low, and misses). Without Au and Ag r²SCAN+rVV10's error is 32%, which would miss. The 31 on bare oxides and graphite were 18% off, which passes (rev-vdW-DF2 was 29% off, and misses). The 20 prefactors of desorption were 1.5 decades off, mostly too high, which only just passes, but is no better than guessing one value for all. The 16 free-energy barriers to a first reaction on metals were 26% off, mostly too low, which misses (rev-vdW-DF2 was 26% off, mostly too low, and misses). The 14 free-energy barriers to a layer's decomposition on metals were 51% off, mostly too high, which misses, and is no better than guessing one value for all (rev-vdW-DF2 was 50% off, and misses). The worst was four times too high, in a perfect layer that left its fragments no free site, and 3 more layers gave no value. The 10 chances that a precursor reacts at a collision were 4.2 decades off, too high in 8, which misses, and is no better than guessing one value for all (rev-vdW-DF2 was 4.0 decades off, too high in 8, and misses). About half of those references are our estimates from the dose that saturates a face, whereas the calculation is for its best site. The 12 chances that H₂ or CH₄ reacts at a collision with a metal were 1.6 decades off, too high in 12, which passes (rev-vdW-DF2 was 1.0 decades off, too high in 10, and passes). The 43 full layers' densities were 27% off, which misses. On metals the outcome was right for 42 of 43 molecules that react on heating, and 18 of 27 that leave whole, which misses. Another 5 of its slowest cases hadn't ended. No rate was checked for a precursor of Mo, Ru or Hf, on a native oxide, or for any precursor on a layer.", "In r²SCAN+rVV10, 39 bound states moved by 0.02 eV on average (1% of the binding), and by 0.2 eV at most. The tops of 34 fastest reactions moved by 0.11 eV (11% of the barrier): four were lower by 0.1 to 0.5 eV, and three were higher, the worst by 0.8 and 1.2 eV. Once a slower reaction's top fell by 0.5 eV, which made it the fastest. Both searches share their potentials and their rules for sites, so they can miss the same path.", "Outside the rates, energies are electronic ones, extrapolated to no smearing, with no zero-point, thermal or entropy terms and no spin–orbit coupling. They hold for this slab and coverage, and the slab's size wasn't varied for this case.", "The face is one ideal slab, without steps, defects or impurities other than any that its description names, and it carries one such molecule in each cell.", "These are calculated steps on ideal slabs, and no forecast of whether or where a film grows, even where the methods agree. A rule that we built on such steps called 22 of 50 published cases of selective deposition rightly (44%), where always saying “no selectivity” gets 25.", "The Al₂O₃ slab isn't in its lowest form. The values here count from the slab as it was prepared, unless they say otherwise."], "doubts": ["This is one patch of 1.1 nm² of one glass, whose sites differ from each other and from other patches'.", "Some of these results are doubtful; see the notes after them."], "binding": {"value": {"quantity": "adsorption energy, which is negative where it binds. With its sign turned it's the barrier to desorption, if none lies in the way of adsorption", "eV": {"r²SCAN+rVV10": -1.79, "HSE06-D3(BJ)": -1.96, "optB88-vdW": -1.69, "rev-vdW-DF2": -1.46, "ωB97M-V": -1.88}, "agreement": "The slab's 5 methods with dispersion agree on the sign, and span 0.50 eV, or 28% of r²SCAN+rVV10's value."}, "relaxed_poses_above_the_lowest_in_r²SCAN+rVV10_eV": "0.00, 0.08, 0.08, 0.09, 0.09, 0.13. These are the relaxations' own energies, before any search for a lower magnetic state.", "held_by": "1 bond between its W and the face's O, 2 hydrogen bonds between its Cl and the face's H and 1 hydrogen bond between its O and the face's H", "shortest_distances_Å": {"its W to the face's O": 2.02, "its Cl to the face's H": 2.09, "its O to the face's H": 2.17}, "its_most_stretched_bond": "W–Cl, by 12%", "states": {"the surface alone": {"bonded_neighbours_Å": {"O106": "H107 0.96, Al75 1.71", "H108": "O79 1.05"}, "bader_charges_e": {"O106": -1.44, "H108": 0.65}, "gap_eV": {"r²SCAN+rVV10": 4.59, "HSE06-D3(BJ)": 5.68}, "band_edges_from_the_vacuum_eV": {"r²SCAN+rVV10": {"highest_filled": -6.72, "lowest_empty": -2.14}, "HSE06-D3(BJ)": {"highest_filled": -7.6, "lowest_empty": -1.92}}, "dipole_e_Å": -0.24}, "the free molecule": {"bonded_neighbours_Å": {"W112": "O113 1.67, Cl116 2.29, Cl117 2.29, Cl114 2.29, Cl115 2.29", "Cl115": "W112 2.29"}, "bader_charges_e": {"W112": 2.61, "Cl115": -0.47}, "homo_lumo_gap_eV": {"r²SCAN+rVV10": 2.36, "HSE06-D3(BJ)": 3.22}}, "the bound molecule": {"bonded_neighbours_Å": {"O106": "H107 0.97, Al75 1.87, W112 2.02", "H108": "O69 0.99", "W112": "O113 1.69, O106 2.02, Cl114 2.27, Cl116 2.28, Cl117 2.35, Cl115 2.56", "Cl115": "W112 2.56"}, "bader_charges_e": {"O106": -1.31, "H108": 0.64, "W112": 2.76, "Cl115": -0.68, "sum over the atoms from the gas": -0.21}, "gap_eV": {"r²SCAN+rVV10": 1.76, "HSE06-D3(BJ)": 2.92}, "dipole_e_Å": -0.53}}, "vibrations": {"method": "r²SCAN+rVV10, harmonic, with imaginary wavenumbers written as negative", "moving_atoms": "H3Cl4O4W", "zero_point_energy_less_the_reactants_eV": 0.08, "wavenumbers_per_cm": [3717, 3639, 3261, 1103, 1062, 1001, 823, 794, 641, 621, 613, 567, 509, 488, 432, 412, 396, 384, 368, 339, 277, 267, 250, 239, 211, 183, 161, 156, 138, 111, 78, 69, 64, 49, 35, 26]}, "positions_Å": "O69 2.88 3.85 14.91; Al75 -1.25 2.52 15.56; O106 -0.28 2.85 17.13; H107 0.00 3.77 17.06; H108 2.65 3.68 15.86; W112 0.95 1.86 18.39; O113 -0.12 0.55 18.39; Cl114 2.65 1.06 19.67; Cl115 2.27 3.99 17.89; Cl116 0.05 3.04 20.12; Cl117 2.06 1.08 16.47"}, "reactions": [{"sort": "exchange of its Cl with the face's O–H", "equation": "O–H* + WOCl₄ → O–WOCl₃* + HCl", "reacting_bonds": {"where_the_path's_search_began": "at an OH bonded to one Al, with that group's own hydrogen", "bonds_to_form": ["H107–Cl115", "W112–O106"], "bonds_to_break": ["O106–H107"], "bonds_free_to_break_or_stay": ["W112–Cl115"]}, "outcome": "One saddle was found on the path. At the path's start a proton had already moved. Driven back in DFT, that met no clear barrier.", "doubts": ["Some of these results are doubtful; see the notes after them."], "values": [{"quantity": "barrier, from the bound molecule to the highest saddle", "eV": {"r²SCAN+rVV10": 0.41, "HSE06-D3(BJ)": 0.45, "optB88-vdW": 0.39, "rev-vdW-DF2": 0.37, "ωB97M-V": 0.53}, "agreement": "The slab's 5 methods with dispersion span 0.16 eV, or 39% of r²SCAN+rVV10's value."}, {"quantity": "energy of the highest saddle, from the reactants apart", "eV": {"r²SCAN+rVV10": -1.37, "HSE06-D3(BJ)": -1.5, "optB88-vdW": -1.3, "rev-vdW-DF2": -1.09, "ωB97M-V": -1.36}, "agreement": "The slab's 5 methods with dispersion agree on the sign, and span 0.41 eV, or 30% of r²SCAN+rVV10's value."}, {"quantity": "reaction energy with all the products on the surface, from the reactants apart", "eV": {"r²SCAN+rVV10": -1.77, "HSE06-D3(BJ)": -1.97, "optB88-vdW": -1.73, "rev-vdW-DF2": -1.48, "ωB97M-V": -1.96}, "agreement": "The slab's 5 methods with dispersion agree on the sign, and span 0.49 eV, or 28% of r²SCAN+rVV10's value."}, {"quantity": "reaction energy with the by-product in the gas, from the reactants apart", "eV": {"r²SCAN+rVV10": -1.25, "HSE06-D3(BJ)": -1.44, "optB88-vdW": -1.2, "rev-vdW-DF2": -1.05, "ωB97M-V": -1.41}, "agreement": "The slab's 5 methods with dispersion agree on the sign, and span 0.39 eV, or 31% of r²SCAN+rVV10's value."}, {"quantity": "desorption energy of the by-product, which includes the surface's relaxation afterwards, with no barrier searched for", "eV": {"r²SCAN+rVV10": 0.52, "HSE06-D3(BJ)": 0.53, "optB88-vdW": 0.53, "rev-vdW-DF2": 0.43, "ωB97M-V": 0.55}, "agreement": "The slab's 5 methods with dispersion agree on the sign, and span 0.12 eV, or 23% of r²SCAN+rVV10's value."}], "states": [{"state": "the path's start", "is": "a minimum", "energy_eV": -1.79, "lengths_Å": {"H107–Cl115": 2.42, "W112–O106": 2.02, "O106–H107": 0.97, "W112–Cl115": 2.56}, "bonded_neighbours_Å": {"O106": "H107 0.97, Al75 1.87, W112 2.02", "H107": "O106 0.97", "W112": "O113 1.69, O106 2.02, Cl114 2.27, Cl116 2.28, Cl117 2.35, Cl115 2.56", "Cl115": "W112 2.56"}, "bader_charges_e": {"O106": -1.31, "H107": 0.63, "W112": 2.75, "Cl115": -0.68, "sum over the atoms from the gas": -0.21}, "gap_eV": {"r²SCAN+rVV10": 1.76, "HSE06-D3(BJ)": 2.92}, "dipole_e_Å": -0.54, "other_bonds_since_the_reactants": "O69–H108 formed, and O79–H108 parted"}, {"state": "the saddle", "is": "a saddle", "energy_eV": -1.37, "lengths_Å": {"H107–Cl115": 1.52, "W112–O106": 1.88, "O106–H107": 1.26, "W112–Cl115": 3.13}, "angles_deg": {"O106–H107–Cl115": 155, "W112–Cl115–H107": 48, "H107–O106–W112": 98, "Cl115–W112–O106": 60}, "imaginary_wavenumber_per_cm": 663, "bonded_neighbours_Å": {"O106": "H107 1.26, Al75 1.86, W112 1.88", "H107": "O106 1.26, Cl115 1.52", "W112": "O113 1.68, O106 1.88, Cl116 2.28, Cl114 2.29, Cl117 2.36", "Cl115": "H107 1.52"}, "bader_charges_e": {"O106": -1.23, "H107": 0.53, "W112": 2.75, "Cl115": -0.61}, "gap_eV": {"r²SCAN+rVV10": 1.9, "HSE06-D3(BJ)": 3.08}, "dipole_e_Å": -0.52, "other_bonds_since_the_reactants": "O69–H108 formed, and O79–H108 parted"}, {"state": "the path's end", "is": "a minimum", "energy_eV": -1.77, "lengths_Å": {"H107–Cl115": 1.3, "W112–O106": 1.77, "O106–H107": 3.17, "W112–Cl115": 3.81}, "bonded_neighbours_Å": {"O106": "W112 1.77, Al75 1.81", "H107": "Cl115 1.30", "W112": "O113 1.69, O106 1.77, Cl116 2.29, Cl114 2.31, Cl117 2.42", "Cl115": "H107 1.30"}, "bader_charges_e": {"O106": -1.18, "H107": 0.37, "W112": 2.76, "Cl115": -0.37}, "gap_eV": {"r²SCAN+rVV10": 2.56, "HSE06-D3(BJ)": 3.78}, "dipole_e_Å": -0.69, "other_bonds_since_the_reactants": "O69–H108 formed, and O79–H108 parted"}, {"state": "the surface after the step", "is": "a minimum", "lengths_Å": {"W112–O106": 1.78}, "bonded_neighbours_Å": {"O106": "W112 1.78, Al75 1.81", "W112": "O113 1.69, O106 1.78, Cl116 2.29, Cl114 2.31, Cl117 2.38"}, "bader_charges_e": {"O106": -1.19, "W112": 2.76}, "gap_eV": {"r²SCAN+rVV10": 2.56, "HSE06-D3(BJ)": 3.78}, "band_edges_from_the_vacuum_eV": {"r²SCAN+rVV10": {"highest_filled": -7.28, "lowest_empty": -4.71}, "HSE06-D3(BJ)": {"highest_filled": -8.18, "lowest_empty": -4.4}}, "dipole_e_Å": -0.66, "other_bonds_since_the_reactants": "O69–H108 formed, and O79–H108 parted"}, {"state": "the leaving gas", "is": "a molecule of HCl", "lengths_Å": {"H107–Cl115": 1.28}, "bonded_neighbours_Å": {"H107": "Cl115 1.28", "Cl115": "H107 1.28"}, "bader_charges_e": {"H107": 0.29, "Cl115": -0.29}, "homo_lumo_gap_eV": {"r²SCAN+rVV10": 7.77, "HSE06-D3(BJ)": 8.29}}], "vibrations_at_its_top": {"method": "r²SCAN+rVV10, harmonic, with imaginary wavenumbers written as negative", "moving_atoms": "H3Cl4O4W", "zero_point_energy_less_the_reactants_eV": -0.08, "wavenumbers_per_cm": [3727, 3523, 1290, 1037, 1031, 943, 831, 813, 792, 630, 574, 536, 511, 476, 418, 408, 388, 371, 343, 314, 273, 266, 239, 188, 176, 161, 140, 118, 87, 78, 73, 62, 40, 34, 26, -648]}, "positions_Å": {"the saddle": "Al75 9.14 2.52 15.59; O106 10.14 2.70 17.15; H107 10.82 3.74 17.20; W112 11.10 1.71 18.43; O113 10.32 0.22 18.51; Cl114 12.94 1.52 19.77; Cl115 12.01 4.59 17.64; Cl116 10.04 2.83 20.11; Cl117 12.57 1.21 16.66", "the surface after the step": "Al75 9.14 2.51 15.65; O106 10.09 2.54 17.20; W112 11.06 1.64 18.40; O113 10.41 0.09 18.59; Cl114 13.07 1.94 19.50; Cl116 10.07 2.72 20.16; Cl117 12.48 1.08 16.56"}, "notes_on_the_results": {"doubts": ["By the path's start, O79–H108 parted too. The energies include that."]}}, {"sort": "scission of its W–Cl bond", "equation": "WOCl₄ → WOCl₃* + Cl*, with one of the face's O pulled off it and onto the W in the product's settled form", "reacting_bonds": {"where_the_path's_search_began": "with the molecule's W brought to an OH bonded to one Al, and its Cl to an Al atom bonded to four O, across the bond between those", "bonds_to_form": ["W112–O103", "Cl114–Al84"], "bonds_to_break": ["W112–Cl114"], "bonds_free_to_break_or_stay": ["O103–Al84"]}, "outcome": "Two saddles were found on the path. The product has a lower form, which a learned potential found and DFT relaxed, and the way to it wasn't calculated. The reaction energy is that form's.", "doubts": ["Some of these results are doubtful; see the notes after them."], "values": [{"quantity": "barrier, from the bound molecule to the highest saddle", "eV": {"HSE06-D3(BJ)": 0.6, "optB88-vdW": 0.67, "rev-vdW-DF2": 0.61, "ωB97M-V": 0.64}}, {"quantity": "energy of the highest saddle, from the reactants apart", "eV": {"HSE06-D3(BJ)": -1.35, "optB88-vdW": -1.02, "rev-vdW-DF2": -0.85, "ωB97M-V": -1.25}}, {"quantity": "reaction energy with all the products on the surface, from the reactants apart", "eV": {"r²SCAN+rVV10": -2.26, "HSE06-D3(BJ)": -2.49, "optB88-vdW": -2.11, "rev-vdW-DF2": -1.89, "ωB97M-V": -2.4}, "agreement": "The slab's 5 methods with dispersion agree on the sign, and span 0.60 eV, or 27% of r²SCAN+rVV10's value."}], "states": [{"state": "saddle 2", "is": "a saddle", "lengths_Å": {"W112–O103": 1.75, "Cl114–Al84": 2.18, "W112–Cl114": 3.17, "O103–Al84": 2.64}, "angles_deg": {"Cl114–W112–O103": 66, "Al84–O103–W112": 125, "W112–Cl114–Al84": 92, "O103–Al84–Cl114": 74}, "imaginary_wavenumber_per_cm": 49, "bonded_neighbours_Å": {"Al84": "O77 1.77, O87 1.82, O100 1.83, Cl114 2.18", "O103": "W112 1.75", "W112": "O113 1.69, O103 1.75, Cl115 2.34, Cl117 2.37, Cl116 2.44", "Cl114": "Al84 2.18"}, "bader_charges_e": {"Al84": 2.56, "O103": -1.0, "W112": 2.72, "Cl114": -0.81, "sum over the atoms from the gas": -0.65}, "gap_eV": {"r²SCAN+rVV10": 3.53, "HSE06-D3(BJ)": 4.55}, "dipole_e_Å": -1.19, "other_bonds_since_the_reactants": "O69–H108 and H104–O106 formed, and O79–H108 and O103–H104 parted"}, {"state": "the settled product", "bonded_neighbours_Å": {"Al84": "O77 1.75, O87 1.78, O100 1.81, Cl114 2.12", "O103": "W112 1.74", "W112": "O113 1.73, O103 1.74, O109 2.31, Cl117 2.35, Cl115 2.38, Cl116 2.44", "Cl114": "Al84 2.12"}, "bader_charges_e": {"Al84": 2.56, "O103": -0.96, "W112": 2.8, "Cl114": -0.82}, "gap_eV": {"r²SCAN+rVV10": 3.43, "HSE06-D3(BJ)": 4.4}, "dipole_e_Å": -1.04}], "notes_on_the_results": {"doubts": ["By the path's start, O69–H108 formed, and O79–H108 and O103–H104 parted too. The energies include that."]}}], "other_sorts_that_were_searched": [{"sort": "addition of the face's O–H to its oxo ligand", "equation": "O–H* + WOCl₄ → O–WCl₄(OH)*", "outcome": "The potential ranked it behind those above, so DFT didn't follow it."}], "rates": {"about": "Rates are by transition-state theory, from each named method's energies on r²SCAN+rVV10's structures, with a value for each temperature. The spread is the range of the methods' logarithms. rev-vdW-DF2 and optB88-vdW are close kin, so their agreement shows little. Gases are ideal, with their translation, rigid rotation, symmetry number and spin. Calculated vibrations are r²SCAN+rVV10's harmonic ones, of the whole molecule and of the surface's light atoms that it engages. A small imaginary one counts as real, and any under 50 cm⁻¹ is raised to that. Estimated vibrations come from a rule of ours, which turns a gas's rigid motions into soft vibrations and is fitted to calculated ones, so their prefactors are only typical ones. On 919 calculated states, most of them outside that fit, it misses the free energy's thermal part by 12% on average (about 13-fold in a rate at 280 °C), and by far more with bulky ligands, so it's shifted to match a like calculated state where there is one. Every site is taken to cover 0.2 nm², to match the calculated one, to ignore its neighbours and to trap each molecule that strikes it while it's empty. Desorption follows from that by detailed balance. “At once” marks a constant over kT/h, about 10¹³ s⁻¹, where this theory fails and no spread is given. A reaction's rate is how fast an unreacted site is converted for good, if that were its only reaction. A product can fall back until its by-product leaves, or until a further step uses it up, which is assumed to take a second. Only the time that a site spends unreacted is counted, so a rate can exceed that step's. The rate includes the wait for a molecule, so it can't exceed the collisions, and methods that all reach that limit may still differ on the barrier. Tunnelling, other conformers and a weakly bound molecule's free gliding are left out, so the spread isn't the whole error. These are single steps on an ideal face, and not rates of growth.", "celsius": [150, 250, 350, 450], "gas_pressure_Pa": 10, "log10_collisions_with_a_site_per_second": [4.1, 4.1, 4.1, 4.0], "the_whole_molecule": {"vibrations": "calculated", "entropy_of_adsorption_J_per_mol_K_at_250_C_and_1_bar": -194, "desorption": {"log10_prefactor_per_second_at_250_C": 18.0, "arrhenius_activation_energy_eV_at_250_C": {"r²SCAN+rVV10": 1.64, "rev-vdW-DF2": 1.31, "optB88-vdW": 1.54, "HSE06-D3(BJ)": 1.81, "ωB97M-V": 1.73}, "log10_rate_constant_per_second": {"r²SCAN+rVV10": [-1.5, 2.3, 4.8, 6.6], "rev-vdW-DF2": [2.4, 5.4, 7.4, 8.9], "optB88-vdW": [-0.3, 3.2, 5.6, 7.3], "HSE06-D3(BJ)": [-3.5, 0.6, 3.4, 5.4], "ωB97M-V": [-2.6, 1.3, 4.0, 5.9], "spread": [5.9, 4.8, 4.0, 3.5]}}, "log10_share_of_sites_taken_if_it_did_not_react": {"r²SCAN+rVV10": [0.0, 0.0, -0.8, -2.5], "rev-vdW-DF2": [0.0, -1.3, -3.4, -4.8], "optB88-vdW": [0.0, -0.1, -1.5, -3.2], "HSE06-D3(BJ)": [0.0, 0.0, -0.1, -1.4], "ωB97M-V": [0.0, 0.0, -0.3, -1.9], "spread": [0.0, 1.3, 3.3, 3.4]}}, "reactions": [{"equation": "O–H* + WOCl₄ → O–WOCl₃* + HCl", "vibrations": "calculated", "over_its_transition_state_from_the_bound_molecule": {"log10_prefactor_per_second_at_250_C": 13.3, "arrhenius_activation_energy_eV_at_250_C": {"r²SCAN+rVV10": 0.28, "rev-vdW-DF2": 0.24, "optB88-vdW": 0.26, "HSE06-D3(BJ)": 0.32, "ωB97M-V": 0.39}, "log10_rate_constant_per_second": {"r²SCAN+rVV10": [9.9, 10.6, 11.0, 11.3], "rev-vdW-DF2": [10.4, 11.0, 11.4, 11.6], "optB88-vdW": [10.2, 10.8, 11.2, 11.5], "HSE06-D3(BJ)": [9.5, 10.2, 10.7, 11.1], "ωB97M-V": [8.6, 9.5, 10.1, 10.6], "spread": [1.8, 1.5, 1.3, 1.0]}}, "log10_reverse_rate_constant_per_second": {"r²SCAN+rVV10": [7.6, 8.4, 8.9, 9.3], "rev-vdW-DF2": [7.6, 8.4, 8.9, 9.3], "optB88-vdW": [7.2, 8.0, 8.6, 9.0], "HSE06-D3(BJ)": [6.8, 7.7, 8.3, 8.8], "ωB97M-V": [5.2, 7.2, 7.8]}, "desorption_of_its_by_product": {"log10_prefactor_per_second_at_250_C": 14.2, "arrhenius_activation_energy_eV_at_250_C": {"r²SCAN+rVV10": 0.42, "rev-vdW-DF2": 0.34, "optB88-vdW": 0.43, "HSE06-D3(BJ)": 0.43, "ωB97M-V": 0.45}, "log10_rate_constant_per_second": {"r²SCAN+rVV10": [9.2, 10.2, 10.8, 11.3], "rev-vdW-DF2": [10.2, 11.0, 11.5, 11.9], "optB88-vdW": [9.1, 10.1, 10.7, 11.2], "HSE06-D3(BJ)": [9.1, 10.1, 10.8, 11.2], "ωB97M-V": [8.9, 9.9, 10.6, 11.1], "spread": [1.3, 1.1, 0.9, 0.8]}}, "log10_chance_that_a_colliding_molecule_reacts_before_it_leaves": {"r²SCAN+rVV10": [0.0, 0.0, 0.0, 0.0], "rev-vdW-DF2": [0.0, 0.0, 0.0, 0.0], "optB88-vdW": [0.0, 0.0, 0.0, 0.0], "HSE06-D3(BJ)": [0.0, 0.0, 0.0, 0.0], "ωB97M-V": [0.0, 0.0, 0.0, 0.0], "spread": [0.0, 0.0, 0.0, 0.0]}, "log10_rate_per_site_per_second_if_it_were_the_only_reaction": {"r²SCAN+rVV10": [4.1, 4.1, 4.1, 4.0], "rev-vdW-DF2": [4.1, 4.1, 4.1, 4.0], "optB88-vdW": [4.1, 4.1, 4.1, 4.0], "HSE06-D3(BJ)": [4.1, 4.1, 4.1, 4.0], "ωB97M-V": [4.1, 4.1, 4.1, 4.0], "spread": [0.0, 0.0, 0.0, 0.0]}}, {"equation": "WOCl₄ → WOCl₃* + Cl*, with one of the face's O pulled off it and onto the W in the product's settled form", "note": "By r²SCAN+rVV10 at 350 °C its product mostly falls back, so its rate rests on the assumed further step, and would be higher if that is quicker.", "vibrations": "calculated and estimated", "over_its_transition_state_from_the_bound_molecule": {"log10_prefactor_per_second_at_250_C": 12.3, "log10_rate_constant_per_second": {"rev-vdW-DF2": [5.3, 6.6, 7.5, 8.2], "optB88-vdW": [4.5, 6.0, 7.0, 7.7], "HSE06-D3(BJ)": [5.3, 6.6, 7.5, 8.2], "ωB97M-V": [4.9, 6.3, 7.3, 8.0]}}, "log10_rate_per_site_per_second_if_it_were_the_only_reaction": {"r²SCAN+rVV10": [4.1, 2.7, 0.3], "rev-vdW-DF2": [4.1, 2.6, -0.2, -2.2], "optB88-vdW": [3.6, 1.5, -0.8], "HSE06-D3(BJ)": [4.1, 4.0, 3.7, 1.9], "ωB97M-V": [4.1, 4.0, 3.4, 1.3]}}]}, "notes_on_the_results": {"doubts": ["One of the face's protons moved to, or well towards, another atom under the bound molecule. The binding includes that, and no barrier to it was searched for."]}, "run_times": ["placing of the adsorbate's starts, by geometry alone: 2 s on 4 vCPUs (Intel Xeon).", "relaxations with a learned potential, and not DFT, 2 runs (117 atoms): 2 to 25 s each on one shared H100.", "anneals by molecular dynamics, and relaxations with a learned potential, and not DFT, 3 runs (115 to 117 atoms): 34 to 71 s each on one shared H100.", "search for poses with the learned potential PET-MAD-S 1.6.0 and D3 (117 atoms): 1,573 s on 16 vCPUs (AMD EPYC).", "r²SCAN+rVV10 relaxation, with the learned potential PET-MAD choosing the steps, 13 runs (111 to 117 atoms): 35 to 482 s each on 16 vCPUs (AMD EPYC, Intel Xeon).", "r²SCAN+rVV10 single point, with a search for lower electronic states, 16 runs (111 to 117 atoms): 37 to 220 s each on 16 vCPUs (AMD EPYC, Intel Xeon).", "r²SCAN+rVV10 relaxation of a molecule in the DFT code, with the learned potential PET-MAD choosing the steps, 2 runs (2 to 6 atoms): 22 to 31 s each on 8 vCPUs (AMD EPYC, Intel Xeon).", "r²SCAN+rVV10 single point of a molecule in the DFT code, with a search for lower electronic states, 2 runs (2 to 6 atoms): 29 to 31 s each on 8 vCPUs (AMD EPYC, Intel Xeon).", "search for the step's paths with the learned potential PET-MAD and D3(BJ), 3 runs (117 atoms): 4,386 to 15,457 s each on 16 vCPUs (AMD EPYC, Intel Xeon).", "first guesses at the step's saddles with the learned potential PET-MAD and D3(BJ), 3 runs (117 atoms): 407 to 536 s each on 16 vCPUs (AMD EPYC).", "searches for saddles and their ends with a learned potential, and not DFT, 9 runs (117 atoms): 7 to 312 s each on one shared H100.", "turning groups about their bonds, with no energies, 3 runs: 3 to 4 s each on 4 vCPUs (AMD EPYC).", "checks of the proposed structures with the learned potential PET-MAD and D3(BJ), 3 runs (117 atoms): 235 to 741 s each on 8 vCPUs (AMD EPYC).", "r²SCAN+rVV10 search for saddles and their ends in the DFT code, with the learned potential PET-MAD choosing the steps, 2 runs (117 atoms): 638 to 1,391 s each on 32 vCPUs (AMD EPYC).", "rev-vdW-DF2 single point of a molecule in the DFT code, with a search for lower electronic states, 2 runs (2 to 6 atoms): 19 to 42 s each on 8 vCPUs (AMD EPYC, Intel Xeon).", "optB88-vdW single point of a molecule in the DFT code, with a search for lower electronic states, 2 runs (2 to 6 atoms): 18 to 40 s each on 8 vCPUs (AMD EPYC, Intel Xeon).", "HSE06-D3(BJ) single point of a molecule in the DFT code, with a search for lower electronic states, 2 runs (2 to 6 atoms): 17 to 63 s each on 8 vCPUs (AMD EPYC, Intel Xeon).", "ωB97M-V single point of a molecule in the DFT code, with a search for lower electronic states, 2 runs (2 to 6 atoms): 34 to 128 s each on 8 vCPUs (AMD EPYC, Intel Xeon).", "rev-vdW-DF2 single point, with a search for lower electronic states, 3 runs (111 to 117 atoms): 30 to 101 s each on 16 vCPUs (AMD EPYC, Intel Xeon).", "optB88-vdW single point, with a search for lower electronic states, 3 runs (111 to 117 atoms): 39 to 168 s each on 16 vCPUs (AMD EPYC, Intel Xeon).", "HSE06-D3(BJ) single point, with a search for lower electronic states (111 atoms): 14 s on one H200.", "ωB97M-V single point, with a search for lower electronic states (111 atoms): 23 s on one H200.", "rev-vdW-DF2 single points on 4 structures in the DFT code, with a search for lower electronic states (117 atoms): 271 s on 16 vCPUs (AMD EPYC).", "optB88-vdW single points on 4 structures in the DFT code, with a search for lower electronic states (117 atoms): 155 s on 16 vCPUs (AMD EPYC).", "HSE06-D3(BJ) single points on 4 structures in the DFT code, with a search for lower electronic states (117 atoms): 2,057 s on 16 vCPUs (Intel Xeon).", "ωB97M-V single points on 4 structures in the DFT code, with a search for lower electronic states (117 atoms): 6,286 s on 16 vCPUs (Intel Xeon).", "HSE06-D3(BJ) single point, with a search for lower electronic states, 2 runs (117 atoms): 186 to 433 s each on 16 vCPUs (AMD EPYC, Intel Xeon).", "ωB97M-V single point, with a search for lower electronic states, 2 runs (117 atoms): 649 to 1,276 s each on 16 vCPUs (Intel Xeon).", "rev-vdW-DF2 single points on 5 structures in the DFT code, with a search for lower electronic states (117 atoms): 955 s on 16 vCPUs (Intel Xeon).", "optB88-vdW single points on 5 structures in the DFT code, with a search for lower electronic states (117 atoms): 704 s on 16 vCPUs (Intel Xeon).", "HSE06-D3(BJ) single points on 5 structures in the DFT code, with a search for lower electronic states (117 atoms): 2,474 s on 16 vCPUs (Intel Xeon).", "ωB97M-V single points on 5 structures in the DFT code, with a search for lower electronic states (117 atoms): 2,468 s on 16 vCPUs (AMD EPYC).", "r²SCAN+rVV10 force constants by finite differences in the DFT code, 8 runs (111 to 117 atoms): 288 to 2,681 s each on 16 vCPUs (AMD EPYC, Intel Xeon).", "r²SCAN+rVV10 force constants by finite differences in the DFT code, 2 runs (2 to 6 atoms): 38 to 112 s each on 8 vCPUs (AMD EPYC).", "r²SCAN+rVV10 search for saddles and their ends in the DFT code, with the learned potential PET-MAD choosing the steps, 3 runs (117 atoms): 1,384 to 4,773 s each on 16 vCPUs (Intel Xeon)."]}